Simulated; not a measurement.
{"material": "amorphous C₆₂N₁₆Si₁₄H₈ at 2.370 g/cm³", "family": "covalent amorphous films", "design": {"base": "C", "second": "N", "second_percent": 16, "third": "Si", "third_percent": 14, "fourth": "H", "fourth_percent": 8, "packing": 76}, "nominal_atomic_percent": {"C": 62.0, "H": 8.0, "N": 16.0, "Si": 14.0}, "method": "One cell of this glass, which learned potentials quenched from the melt and DFT then relaxed. One cell's values scatter about the glass's. Springs hindered gas molecules from forming while it was hot, and where there is Si they also hinder any O from bonding to C or H. The density is an input. So fast a quench leaves far more dangling bonds than a real film has, and the composition may really crystallise or unmix. VASP then calculated the cells in r²SCAN+rVV10 at one k-point, without spin. A cell counts as relaxed if no force is over 0.15 eV/Å. A learned potential proposes how the ions follow a strain or a field, and directions in which it slides are pinned. That can leave one cell's modulus a fifth too high. The moduli are Voigt's averages, an upper bound. Neighbours are counted within 0.4 Å of the sum of their covalent radii but not across four-membered rings, and their means are over the atoms other than hydrogen. The mean bond length averages each kind of bond's median, and leaves out bonds to hydrogen. The formation energy is from the elements' crystals and molecules, whose runs had their own cutoff and k-meshes, with no correction. The electrons' responses are plain r²SCAN's. The spectrum is of independent electrons on a finer mesh, with the empty bands raised by HSE06's shift. The index is at 633 nm, from ε∞ in a finite field, with that spectrum's dispersion. A defect's absorption can pull a cell's index below √ε∞.", "check_against_measurements": {"summary": "Against measurements on deposited films, at their measured densities, this method's mean error, and its root-mean-square error in a change, were: Young's modulus 15% high and 31% (9 cases, and 4 with no value); index 31% high and 76% (10 cases, and 7 with no value); dielectric constant κ 4% low and 23% (13 cases, and 1 with no value). Over amorphous materials of all sorts, they were 1% high and 2% for 50 bond lengths, and 1% high and 13% for 53 coordination numbers. The index did no better than predicting no change. No formation energy or thermal conductivity was compared.", "properties": {"Young's modulus": {"bar": "missed, with an error in a change of 31%, against a bar of 22% and 143% for predicting no change", "least_change_taken_as_resolved": "37%"}, "dielectric constant κ": {"bar": "missed, with an error in a change of 23%, against a bar of 15% and 40% for predicting no change", "least_change_taken_as_resolved": "27%"}, "mean bond length": {"bar": "missed, with an error in a change of 2.7% among films, against a bar of 2% and 22% for predicting no change", "least_change_taken_as_resolved": "4%"}, "mean coordination number": {"bar": "missed, with an error in a change of 13% (15% among films), against a bar of 10% and 69% for predicting no change", "least_change_taken_as_resolved": "17%"}}, "failed": {"refractive index": "an error in a change of 76%, against a bar of 3.5% and 18% for predicting no change"}}, "atoms_in_the_cell": {"C": 67, "H": 9, "N": 17, "Si": 15}, "density_g_per_cm3": 2.37, "youngs_modulus_gpa": 184.719, "mean_coordination": 3.182, "mean_bond_length_angstrom": 1.555, "formation_energy_ev_per_atom": 0.135, "pressure_gpa": 5.463, "bulk_modulus_gpa": 138.182, "shear_modulus_gpa": 72.314, "hse06_gap_between_levels_at_gamma_ev": 0.493, "failures": ["It gave no response to a field. Its ε∞ was very uneven or far too large, as a level in the gap can make it, and is left out."], "structure_from_the_learned_potential": {"cubic_cell_side_angstrom": 10.106, "positions_angstrom": {"C": [[1.991, 6.149, 4.021], [4.701, 3.395, 6.981], [4.306, 3.285, 4.506], [6.657, 1.424, 0.074], [7.366, 1.064, 3.514], [8.349, 4.496, 2.166], [7.916, 6.518, 5.295], [1.855, 3.867, 4.796], [3.862, 3.248, 5.895], [7.154, 2.31, 1.139], [6.095, 3.731, 6.865], [9.278, 0.589, 4.845], [6.053, 5.324, 2.566], [7.797, 6.063, 3.995], [2.667, 4.945, 4.156], [5.347, 9.188, 7.394], [8.351, 6.464, 7.62], [5.479, 2.296, 2.749], [8.749, 0.488, 7.292], [0.507, 3.801, 4.367], [9.876, 1.264, 7.587], [6.89, 7.206, 5.983], [7.152, 7.199, 7.311], [6.732, 4.344, 7.925], [8.822, 1.888, 9.689], [8.426, 0.269, 5.913], [2.45, 3.09, 5.779], [0.187, 6.66, 5.682], [6.519, 0.613, 4.582], [4.268, 9.906, 5.255], [8.813, 4.659, 6.583], [7.611, 0.461, 8.07], [5.01, 8.776, 6.005], [1.815, 2.991, 8.064], [5.147, 0.889, 4.653], [6.398, 0.218, 7.2], [8.004, 4.936, 7.617], [7.067, 0.185, 5.798], [4.835, 2.111, 3.986], [4.655, 4.67, 2.441], [0.604, 0.66, 5.262], [3.675, 9.296, 4.011], [6.301, 3.636, 0.946], [2.274, 9.222, 3.902], [0.83, 2.912, 9.037], [9.994, 4.958, 3.993], [9.006, 6.131, 6.245], [6.719, 1.777, 2.48], [6.963, 4.596, 1.855], [3.94, 4.417, 3.743], [0.833, 7.59, 6.41], [0.662, 6.059, 4.56], [4.794, 8.752, 8.594], [5.037, 3.328, 1.768], [4.243, 3.644, 8.328], [8.632, 2.491, 0.923], [8.773, 0.949, 3.609], [7.683, 1.117, 9.314], [0.732, 1.45, 6.558], [9.881, 2.035, 8.8], [6.478, 6.319, 3.477], [1.686, 2.408, 6.781], [5.676, 7.387, 3.958], [1.469, 10.033, 4.623], [2.956, 3.619, 8.694], [8.733, 5.193, 3.359], [5.778, 7.82, 5.31]], "H": [[8.844, 3.782, 5.96], [10.059, 2.881, 4.436], [6.588, 3.647, 5.903], [6.687, 6.653, 9.832], [9.701, 4.86, 10.088], [5.807, 1.151, 7.24], [3.475, 0.205, 5.887], [0.774, 2.347, 2.643], [6.505, 7.549, 8.074]], "N": [[0.88, 7.518, 1.715], [7.523, 7.137, 0.026], [1.252, 8.394, 7.145], [3.526, 7.313, 2.028], [9.933, 8.406, 9.538], [9.183, 3.705, 1.461], [0.616, 0.212, 1.408], [8.51, 8.92, 1.958], [10.044, 5.764, 9.769], [2.312, 7.3, 9.367], [3.577, 0.066, 1.232], [2.514, 2.236, 0.975], [5.692, 8.759, 1.404], [2.065, 0.077, 9.102], [2.205, 5.117, 1.007], [4.732, 5.934, 9.92], [5.35, 1.16, 10.096]], "Si": [[9.837, 1.468, 2.172], [4.68, 8.325, 2.781], [3.763, 5.779, 1.32], [2.055, 0.591, 0.56], [2.028, 3.634, 0.148], [4.137, 1.78, 1.15], [5.577, 4.418, 9.363], [2.074, 7.6, 2.915], [1.392, 8.743, 8.85], [9.002, 6.979, 9.25], [7.267, 8.225, 1.26], [9.963, 8.807, 1.179], [1.271, 6.422, 0.434], [4.812, 9.608, 0.167], [3.937, 7.182, 9.036]]}}, "structure_relaxed_by_dft": {"cubic_cell_side_angstrom": 10.106, "positions_angstrom": {"C": [[2.018, 6.124, 4.111], [4.733, 3.376, 7.004], [4.352, 3.277, 4.528], [6.648, 1.435, 0.016], [7.363, 1.031, 3.472], [8.372, 4.454, 2.199], [7.912, 6.493, 5.308], [1.898, 3.807, 4.774], [3.89, 3.199, 5.909], [7.136, 2.303, 1.097], [6.108, 3.753, 6.878], [9.294, 0.655, 4.821], [6.07, 5.315, 2.577], [7.806, 6.044, 4.016], [2.698, 4.908, 4.171], [5.327, 9.199, 7.372], [8.363, 6.488, 7.624], [5.507, 2.313, 2.755], [8.754, 0.486, 7.27], [0.566, 3.755, 4.344], [9.898, 1.23, 7.602], [6.877, 7.21, 5.99], [7.149, 7.223, 7.312], [6.747, 4.389, 7.943], [8.824, 1.877, 9.674], [8.443, 0.291, 5.884], [2.489, 3.049, 5.788], [0.162, 6.711, 5.654], [6.527, 0.567, 4.538], [4.254, 9.901, 5.229], [8.859, 4.667, 6.623], [7.611, 0.444, 8.041], [4.997, 8.774, 5.976], [1.818, 2.993, 8.05], [5.141, 0.843, 4.607], [6.399, 0.21, 7.157], [8.022, 4.964, 7.638], [7.081, 0.185, 5.762], [4.87, 2.117, 3.996], [4.677, 4.679, 2.447], [0.601, 0.674, 5.27], [3.691, 9.36, 3.948], [6.309, 3.633, 0.956], [2.273, 9.226, 3.902], [0.817, 2.931, 9.011], [10.025, 4.931, 4.005], [9.009, 6.132, 6.252], [6.704, 1.76, 2.439], [6.987, 4.571, 1.878], [3.966, 4.416, 3.757], [0.771, 7.659, 6.383], [0.667, 6.027, 4.577], [4.757, 8.758, 8.552], [5.039, 3.334, 1.763], [4.246, 3.639, 8.34], [8.619, 2.477, 0.889], [8.761, 0.994, 3.585], [7.685, 1.087, 9.287], [0.768, 1.379, 6.584], [9.882, 2.03, 8.791], [6.499, 6.332, 3.465], [1.712, 2.366, 6.785], [5.685, 7.393, 3.939], [1.459, 10.009, 4.623], [2.945, 3.629, 8.679], [8.747, 5.14, 3.391], [5.778, 7.837, 5.299]], "H": [[8.953, 3.756, 6.049], [10.088, 2.855, 4.457], [6.614, 3.667, 5.916], [6.649, 6.687, 9.8], [9.681, 4.885, 0.094], [5.81, 1.15, 7.189], [3.438, 0.211, 5.844], [0.798, 2.356, 2.674], [6.532, 7.625, 8.078]], "N": [[0.911, 7.54, 1.743], [7.498, 7.122, 0.036], [1.09, 8.491, 7.151], [3.521, 7.306, 2.055], [9.899, 8.423, 9.59], [9.215, 3.683, 1.446], [0.586, 0.23, 1.422], [8.514, 8.824, 2.037], [10.017, 5.775, 9.82], [2.263, 7.31, 9.342], [3.578, 0.1, 1.229], [2.481, 2.251, 0.972], [5.692, 8.768, 1.383], [2.054, 0.071, 9.128], [2.194, 5.131, 1.009], [4.707, 5.952, 9.918], [5.341, 1.168, 10.04]], "Si": [[9.831, 1.511, 2.167], [4.688, 8.341, 2.762], [3.753, 5.779, 1.334], [2.036, 0.595, 0.588], [1.993, 3.652, 0.152], [4.116, 1.818, 1.109], [5.582, 4.431, 9.378], [2.083, 7.568, 2.982], [1.332, 8.76, 8.853], [8.989, 6.988, 9.272], [7.258, 8.182, 1.308], [9.955, 8.805, 1.234], [1.259, 6.444, 0.451], [4.798, 9.629, 0.159], [3.891, 7.177, 9.014]]}}, "run_times": ["melt and quenches on learned NEPs in LAMMPS, and an anneal on PET-MAD-S 1.6, 6 runs (103 to 108 atoms): 2,994 to 4,985 s each on 4 vCPUs (AMD EPYC, Intel Xeon).", "r²SCAN+rVV10 relaxation in VASP, 5 runs (103 to 108 atoms): 191 to 1,094 s each on 16 vCPUs (AMD EPYC, Intel Xeon).", "r²SCAN response to a field in VASP, 2 runs (107 to 108 atoms): 2,849 to 2,909 s each on 16 vCPUs (AMD EPYC).", "a step, with no result, 2 runs: 6,232 to 10,564 s each on 16 vCPUs (AMD EPYC).", "r²SCAN+rVV10 force constants in VASP, 2 runs (107 to 108 atoms): 541 to 682 s each on 16 vCPUs (AMD EPYC).", "r²SCAN+rVV10 elastic constants in VASP, 4 runs (103 to 108 atoms): 604 to 955 s each on 16 vCPUs (AMD EPYC, Intel Xeon).", "HSE06 levels in VASP, 3 runs (107 to 108 atoms): 88 to 129 s each on 16 vCPUs (AMD EPYC).", "r²SCAN optical spectrum in VASP, 3 runs (107 to 108 atoms): 264 to 536 s each on 16 vCPUs (AMD EPYC, Intel Xeon).", "r²SCAN response to a field in VASP, with no result: 40 s on 16 vCPUs (Intel Xeon).", "r²SCAN+rVV10 elastic constants in VASP, with no result: 280 s on 16 vCPUs (AMD EPYC)."]}